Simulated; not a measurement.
{"series": "C54 TiSi2(001) | about 3 O atoms per nm² | another conductor", "what_changes": "that conductor, and with it the match of the lattices", "about": "These values are gathered from the members' own records, and the series may have further members that aren't given here. A pair of members is compared in the methods that have both. The methods disagree on it if two put it in opposite orders, each by more than any stated margin, and it's otherwise too close to tell if one is within that margin. Signs are counted likewise. A percentage is null where the mean size is within the margin. Agreement between methods doesn't show that they're right.", "quantities": [{"quantity": "the specific resistance at 300 K, in fΩ m²", "methods_and_checks": ["Landauer transmission at zero bias between perfect leads, by plane-wave DFT, with every method on one structure. The value is 1/G − (1/G₁ + 1/G₂)/2, where G₁ and G₂ are the ballistic conductances of the two leads alone. A join with foreign atoms is in the lowest form that was found with the conductors' faces free to rearrange, and not as a process would leave it. Leads of one conductor are aligned or twinned, so their clean join has no ordinary grain boundary and little or no resistance, whereas two conductors' has its own. Its values can differ twofold between nearly tied forms, or between repeats. This method missed its lab check. On sharp joins of 27 pairs of elemental metals, the main method differed from the resistances measured in cold, mostly sputtered multilayers by a factor of 1.8 on average, with 16 too high, and several off by over threefold. A magnet counted by a quarter of the sum of its two spins' resistances. Without the 4 pairs that mix most in those samples the mean factor was 1.6. Where two pairs' measurements differ by over 75%, it ordered them rightly 83% of the time. Through a layer of h-BN it was many orders of magnitude under the one measurement, whose transferred sheet may not have been in clean contact. We found no usable measurement for a conducting liner, a residue or a compound's join."], "members": [{"member": "C54 TiSi2(001)", "note": "It has 3.4 per nm². From the bottom up, the repeat's layers of atoms around the O are 6 Si + 3 Ti / 6 Si + 3 Ti + 1 O (over 0.8 Å) / 6 Si + 3 Ti + 1 O / 6 Si + 3 Ti / 6 Si + 3 Ti, with 2.2, 2.2, 2.1 and 2.1 Å between their mean heights. The plane there that the fewest bonds between the leads' atoms cross has 84% as many as in the lower crystal, counting a bond as fading from 2.62 to 2.93 Å. Other forms, in r²SCAN: 1.33 (0.01 J/m² higher) and 1.14 (0.04 J/m² higher).", "r²SCAN": 1.21, "PBEsol": 1.23, "LAK": 1.19}, {"member": "Mo(110)", "note": "It has 2.6 per nm². 4:11 cells of TiSi2:Mo, with their closest rows 13° apart and strains of up to 2.0%. From the bottom up, the repeat's layers of atoms around the O are 8 Si + 4 Ti / 8 Si + 4 Ti / 8 Si + 4 Ti + 2 O (over 1.4 Å) / 11 Mo, with 2.1, 2.3 and 2.3 Å between their mean heights. The plane there that the fewest bonds between the leads' atoms cross has 90% as many as in the lower crystal, counting a bond as fading from 2.8 to 3.12 Å. Other forms, in r²SCAN: 2.48 (0.03 J/m² higher) and 2.2 (0.04 J/m² higher).", "r²SCAN": 2.15, "PBEsol": 2.09, "LAK": 2.18}], "agreement": {"margin": 0.02, "all methods": {"on_each_member's_sign": {"agree": 2, "disagree": 0}, "on_each_pair's_order": {"agree": 1, "disagree": 0}}, "PBEsol against r²SCAN": {"on_each_member's_sign": {"agree": 2, "disagree": 0}, "on_each_pair's_order": {"agree": 1, "disagree": 0}, "mean_difference": -0.02, "mean_absolute_difference_as_percent_of_the_mean_size": 2.4, "mean_absolute_difference_in_changes_between_members_as_percent_of_their_mean_size": 8.5}, "LAK against r²SCAN": {"on_each_member's_sign": {"agree": 2, "disagree": 0}, "on_each_pair's_order": {"agree": 1, "disagree": 0}, "mean_difference": 0.005, "mean_absolute_difference_as_percent_of_the_mean_size": 1.5, "mean_absolute_difference_in_changes_between_members_as_percent_of_their_mean_size": 5.3}}}, {"quantity": "the least work of separation that was found, with the foreign atoms free to take either face, in J/m²", "methods_and_checks": ["Plane-wave DFT, at 0 K, with the other methods as single points. A join with foreign atoms is in the lowest form that was found with the conductors' faces free to rearrange, and not as a process would leave it. Leads of one conductor are aligned or twinned, so their clean join has no ordinary grain boundary and little or no resistance, whereas two conductors' has its own. Its values can differ twofold between nearly tied forms, or between repeats. The work of separation is the least that was found for a cut at the join, with the foreign atoms free to take any place on either face, so a fast crack may need more. The leads' atoms only relax after each such move, though that can rebuild a face. None comes from or goes to the bulk on parting, so the faces keep any vacancies of the join. Works of adhesion missed our lab check, on 12 similar pairs, nearly all with Cu. Clean cells at 0 K differed from the measurements, most of which were made hot, by 99% of their size on average (10 too high)."], "members": [{"member": "C54 TiSi2(001)", "note": "It has 3.4 per nm². From the bottom up, the repeat's layers of atoms around the O are 6 Si + 3 Ti / 6 Si + 3 Ti + 1 O (over 0.8 Å) / 6 Si + 3 Ti + 1 O / 6 Si + 3 Ti / 6 Si + 3 Ti, with 2.2, 2.2, 2.1 and 2.1 Å between their mean heights. The plane there that the fewest bonds between the leads' atoms cross has 84% as many as in the lower crystal, counting a bond as fading from 2.62 to 2.93 Å. On parting, 3 Si + 1 Ti of the leads moved by over 1 Å (up to 2.5), and the work includes whatever that rebuilding gains.", "r²SCAN": 2.51, "PBEsol": 2.99, "RPBE": 1.98}, {"member": "Mo(110)", "note": "It has 2.6 per nm². 4:11 cells of TiSi2:Mo, with their closest rows 13° apart and strains of up to 2.0%. From the bottom up, the repeat's layers of atoms around the O are 8 Si + 4 Ti / 8 Si + 4 Ti / 8 Si + 4 Ti + 2 O (over 1.4 Å) / 11 Mo, with 2.1, 2.3 and 2.3 Å between their mean heights. The plane there that the fewest bonds between the leads' atoms cross has 90% as many as in the lower crystal, counting a bond as fading from 2.8 to 3.12 Å.", "r²SCAN": 2.17, "PBEsol": 2.46, "RPBE": 1.71}], "agreement": {"margin": 0.05, "all methods": {"on_each_member's_sign": {"agree": 2, "disagree": 0}, "on_each_pair's_order": {"agree": 1, "disagree": 0}}, "PBEsol against r²SCAN": {"on_each_member's_sign": {"agree": 2, "disagree": 0}, "on_each_pair's_order": {"agree": 1, "disagree": 0}, "mean_difference": 0.385, "mean_absolute_difference_as_percent_of_the_mean_size": 16.5, "mean_absolute_difference_in_changes_between_members_as_percent_of_their_mean_size": 55.9}, "RPBE against r²SCAN": {"on_each_member's_sign": {"agree": 2, "disagree": 0}, "on_each_pair's_order": {"agree": 1, "disagree": 0}, "mean_difference": -0.495, "mean_absolute_difference_as_percent_of_the_mean_size": 21.2, "mean_absolute_difference_in_changes_between_members_as_percent_of_their_mean_size": 20.6}}}]}